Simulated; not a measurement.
{"formula": "La2HfSe5", "space_group": "Pnma", "property": "relaxed structure and formation energy", "method": {"name": "r²SCAN", "program": "dft", "known_error": "On compounds other than oxides and halides in our tests, it missed measured formation enthalpies by 0.06 eV per atom and volumes by 1.6% on average. Its competing phases and elements may have used any of our builds. Put on one zero, their energies agreed within 0.13 meV per atom in nine of ten, but about one magnetic run in fifty ended in another state."}, "notes": ["A learned potential took the relaxation's first steps, and DFT finished it. No distortion of lower symmetry was looked for, except any that an order of spins or orbitals brings, so the crystal may be unstable against one.", "The values with spin–orbit coupling rest on a further run, with no atom moved. All the others leave it out.", "The hull is built from a list of measured and predicted phases of these elements, in the same method. Most of those were relaxed by a learned potential and then loosely by DFT, which in a few left the potential's cell as it was.", "In our tests the cohesive energies of 22 transition metals missed by 0.4 eV per atom on average, and a compound carries its elements' errors in proportion.", "A label such as Se1 counts that element's sites, in the structure's order.", "The formation energy is relative to double hcp La, hcp Hf and trigonal Se.", "Our list of phases has no other structure of this formula, so none was compared.", "The gap in r²SCAN is typically 20 to 30% too narrow, by our tests."], "values": {"formation_energy_eV_per_atom": -2.054, "energy_above_hull_meV_per_atom": 0, "cohesive_energy_eV_per_atom": 5.41, "band_gap_eV": 1.1, "gap_is_direct": true, "least_direct_gap_eV": 1.1, "density_g_per_cm3": 7.06, "volume_Å3_per_atom": 25.03, "magnetic_order": "none", "formation_energy_with_spin_orbit_eV_per_atom": -2.053, "band_gap_with_spin_orbit_eV": 1.01, "least_direct_gap_with_spin_orbit_eV": 1.01, "dimensions_of_bonding": 3, "is_polar": false, "nearest_neighbours_Å": {"Hf–Se": 2.68, "La–Se": 3.03}, "neighbours": {"La": "9 Se (8 at 3.03 to 3.21 and 1 at 3.64 Å)", "Hf": "7 Se at 2.68 to 2.86 Å", "Se1": "1 Hf at 2.86 Å and 4 La (2 at 3.03 and 2 at 3.07 Å)", "Se2": "1 Hf at 2.74 Å and 4 La (2 at 3.11 and 2 at 3.19 Å)", "Se3": "1 Hf at 2.69 Å and 4 La (2 at 3.08 and 2 at 3.10 Å)", "Se4": "2 Hf at 2.68 and 2.85 Å (106° apart) and 3 La (1 at 3.20, 1 at 3.21 and 1 at 3.64 Å)"}, "lowest_mixture_of_other_formulas": [{"formula": "La2Se3", "space_group": "Pnma", "share_of_atoms": 0.625, "formation_energy_eV_per_atom": -2.348, "structure_is_by_analogy": true}, {"formula": "HfSe2", "space_group": "P-3m1", "share_of_atoms": 0.375, "formation_energy_eV_per_atom": -1.554, "structure_is_from": "the Materials Project"}], "energy_above_that_mixture_meV_per_atom": -4}, "structure": {"cell": {"a": 12.05, "b": 8.554, "c": 7.77}, "sites": [["La", "8d", 0.1723, -0.0001, 0.0561], ["Hf", "4c", 0.0086, 0.25, 0.5728], ["Se", "4c", 0.0057, 0.25, 0.9414], ["Se", "4c", 0.1898, 0.25, 0.3593], ["Se", "4c", 0.2929, 0.25, 0.8399], ["Se", "8d", 0.0741, 0.5351, 0.6756]], "relaxed_in": "r²SCAN", "before_relaxation": {"source": "a calculated one from the Materials Project", "space_group": "Pnma", "cell": {"a": 12.027, "b": 8.554, "c": 7.759}, "sites": [["La", "8d", 0.172, 0, 0.0576], ["Hf", "4c", 0.0087, 0.25, 0.5729], ["Se", "4c", 0.0058, 0.25, 0.9415], ["Se", "4c", 0.19, 0.25, 0.3605], ["Se", "4c", 0.293, 0.25, 0.8417], ["Se", "8d", 0.0731, 0.535, 0.6761]]}}, "notes_on_the_results": {"notes": ["Through its 9 Se, La shares faces with 5 La and 1 Hf, edges with 4 Hf, and corners with 8 La and 1 Hf. Through its 7 Se, Hf shares faces with 2 La, edges with 8 La and 2 Hf, and corners with 2 La.", "The relaxed crystal is itself among the listed phases, one from the Materials Project, and the Materials Project or the COD lists a sample in its space group.", "No moments survive from a start with parallel spins.", "The band gap is direct, at Γ."]}, "run_times": {"relaxation_and_ground_state": ["The learned potential PET-MAD, first guess at the structure, which DFT may not use (32 atoms): 11 s on 4 vCPUs (Intel Xeon).", "r²SCAN single point, 2 runs (32 atoms): 29 s (75 k-points) and 37 s (18 k-points, spin-polarised) on 16 vCPUs (AMD EPYC).", "r²SCAN single point (32 atoms, 8 k-points): 25 s on 4 vCPUs (AMD EPYC).", "r²SCAN relaxation (32 atoms, 18 k-points, 6 steps): 25 s on 16 vCPUs (AMD EPYC).", "r²SCAN single point with band energies, 2 runs (32 atoms, 18 k-points): 23 s (bands at 4 k-points) and 45 s (bands at 47 k-points) on 16 vCPUs (AMD EPYC).", "r²SCAN+SOC single point with band energies (32 atoms, 8 k-points, bands at 12 k-points): 76 s on 16 vCPUs (AMD EPYC).", "Together these used 65 vCPU-minutes."]}}